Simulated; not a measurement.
{"formula": "AgInTiS3", "space_group": "Cmcm", "property": "spin–orbit splittings at the band edges", "method": {"name": "r²SCAN with spin–orbit coupling", "program": "dft", "known_error": "In our tests on 11 semiconductors with no atom heavier than tellurium, r²SCAN's split-off energies were typically 5% under the measured ones (in Carrier and Wei, arXiv:cond-mat/0403409), while its gaps are usually too narrow, and its spin splittings have had only one test against measurement (Sakano et al., arXiv:1205.3005)."}, "notes": ["The bands, and so the gap, were made self-consistent with spin–orbit coupling, with no atom moved.", "The crystal has an inversion, which with time reversal keeps every level twofold, so no band's spins are split.", "Coordinates of k are in the reciprocal axes of the conventional cell.", "The remaining notes are on the crystal's structure and ground state.", "r²SCAN puts Cu's and Ag's filled d levels too high, so such a compound's gap is typically 0.6 to 1.1 eV too narrow, and can close."], "structure": {"cell": {"a": 3.495, "b": 15.284, "c": 9.709}, "sites": [["Ag", "4c", 0, 0.3066, 0.25], ["In", "4c", 0, 0.6625, 0.25], ["Ti", "4a", 0, 0, 0], ["S", "4c", 0, 0.0356, 0.25], ["S", "8f", 0, 0.3915, 0.0318]], "relaxed_in": "r²SCAN", "starting_structure": "a calculated one from the Open Quantum Materials Database"}, "values": {"r²SCAN_gap_without_the_coupling_eV": 0.07, "r²SCAN_gap_with_the_coupling_eV": 0.07, "valence_top_at": "zone-boundary point k = (0.5, 0.5, 0)", "conduction_bottom_at": "zone-boundary point k = (0.5, 0.5, 0)", "valence_spin_splitting_meV": 0, "valence_spin_splitting_coefficient_α_eV_Å": 0, "conduction_spin_splitting_meV": 0, "conduction_spin_splitting_coefficient_α_eV_Å": 0}, "ground_state": {"method": "r²SCAN", "program": "dft", "energy_above_hull_meV_per_atom": 97, "magnetic_order": "none"}, "notes_on_the_results": {"notes": ["Without the coupling, neither edge is a threefold level that lies clear of the other bands, so no split-off energy is given."]}, "run_times": {"this_property": ["r²SCAN+SOC single point with band energies (12 atoms, 81 k-points, with a search for the band edges over many further k-points): 20 s on 16 vCPUs (AMD EPYC)."]}}